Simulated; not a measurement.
{"formula": "Sr2Pt4P3", "space_group": "I-4m2", "property": "electric field gradients and quadrupole couplings", "method": {"name": "r²SCAN", "program": "dft", "known_error": "In our tests on 74 crystals, 83 quadrupole couplings of various elements lay typically 10% from the measured ones, and within 25% four times in five, though small ones can be far off."}, "notes": ["The gradients are for atoms at rest. Vzz is the tensor's principal value of largest size. A coupling is the size of eQVzz/h, for the isotope's tabulated quadrupole moment Q (Stone, IAEA, INDC(NDS)-0833, 2021). A site's number counts its element's sites in the structure's order.", "Spin–orbit coupling is left out, which can move the gradients at and beside Pt. In our tests it moved some heavy elements' by next to nothing, and Bi's in Bi₂Se₃ by over half."], "caution": "Some of these results are doubtful; see the notes after them.", "structure": {"cell": {"a": 4.202, "c": 19.22}, "sites": [["Sr", "4e", 0, 0, 0.129], ["Pt", "4e", 0, 0, 0.3056], ["Pt", "4f", 0, 0.5, 0.4998], ["P", "2c", 0, 0.5, 0.25], ["P", "4e", 0, 0, 0.4275]], "relaxed_in": "r²SCAN", "starting_structure": "a calculated one, made by putting other elements into a structure from the Materials Project or the Crystallography Open Database and relaxing it with the learned potential PET-OMat"}, "values": {"sites": {"Sr": {"Vzz_1e21_V_per_m2": 2.09, "asymmetry": 0.63, "Vzz_axis": "at right angles to c", "isotope": "87Sr", "quadrupole_coupling_size_MHz": 15.4, "highest_NQR_line_MHz": 2.48}, "Pt1": {"Vzz_1e21_V_per_m2": null}, "Pt2": {"Vzz_1e21_V_per_m2": null}, "P1": {"Vzz_1e21_V_per_m2": 1.81, "asymmetry": 0.0}, "P2": {"Vzz_1e21_V_per_m2": 1.58, "asymmetry": 0.4}}}, "ground_state": {"method": "r²SCAN", "program": "dft", "energy_above_hull_meV_per_atom": 12, "magnetic_order": "none"}, "notes_on_the_results": {"notes": ["In 10²¹ V/m², Vzz comes out as +36.0 (asymmetry 0.51) at Pt1 and +7.44 (asymmetry 0.07) at Pt2. That isn't given as a value, since it's what is left of large parts that cancel, on which our codes have disagreed.", "At P1 and P2, a coarser mesh of k-points may change the gradient by up to a quarter, or by 0.04 × 10²¹ V/m² where it is small."]}, "run_times": {"this_property": ["r²SCAN single point with electric field gradients (9 atoms, 2,352 k-points): 17 s on 16 vCPUs (AMD EPYC).", "r²SCAN single point with electric field gradients (9 atoms, 1,125 k-points): 29 s on 4 vCPUs (AMD EPYC).", "Together these used 6.5 vCPU-minutes."]}}